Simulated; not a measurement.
{"formula": "Ca12Al14O33", "space_group": "I-4", "property": "the gap and the moments in a hybrid functional", "method": {"name": "a hybrid functional, starting from the crystal as relaxed in r²SCAN", "program": "dft", "settings": {"hybrid": "B3LYP"}, "run_in": "B3LYP", "as_run": ["The DFT code calculated the crystal as relaxed in r²SCAN, with no atom moved, in B3LYP, which has 20% exact exchange at every range, with parameters fitted to molecules."], "in_general": "Bands and any moments are made self-consistent in the hybrid from the ground state's magnetic order, with atoms held and without spin–orbit coupling. The less a crystal screens, the more exact exchange it needs. In our tests against 125 nonmagnetic solids' measured gaps, HSE06 was mostly nearer where PBE0 gave under 5 eV, which averaged 0.5 too wide. PBE0 was nearer above. Beyond 6.5 eV both fell short. The DFT code gives the levels and the moments, and our own scripts find the band edges among them.", "caveats": ["The real crystal has an extra oxide ion in a sixth of its cages, at random. This is an ordered model of it."]}, "notes": ["The DFT code calculated the crystal as relaxed in r²SCAN, with no atom moved, in B3LYP, which has 20% exact exchange at every range, with parameters fitted to molecules."], "structure": {"cell": {"a": 12.002, "c": 11.903}, "sites": [["Ca", "4e", 0, 0, 0.3213], ["Ca", "4f", 0, 0.5, 0.5144], ["Ca", "8g", 0.1113, 0.2468, 0.1227], ["Ca", "8g", 0.1352, 0.7543, 0.6232], ["Al", "2a", 0, 0, 0], ["Al", "2c", 0, 0.5, 0.25], ["Al", "8g", 0.0165, 0.7692, 0.8567], ["Al", "8g", 0.0181, 0.7304, 0.3925], ["Al", "8g", 0.1259, 0.2504, 0.6256], ["O", "2b", 0, 0, 0.5], ["O", "8g", 0.0353, 0.192, 0.7232], ["O", "8g", 0.0373, 0.308, 0.5249], ["O", "8g", 0.058, 0.5972, 0.3411], ["O", "8g", 0.0594, 0.8932, 0.9207], ["O", "8g", 0.0675, 0.3181, 0.9364], ["O", "8g", 0.0691, 0.1938, 0.3068], ["O", "8g", 0.1473, 0.7114, 0.816], ["O", "8g", 0.1534, 0.7797, 0.4273]], "relaxed_in": "r²SCAN", "starting_structure": "a calculated one from the Alexandria database"}, "values": {"band_gap_by_B3LYP_in_eV": 3.52}, "notes_on_the_results": {"notes": ["Band gap (B3LYP): 3.52 eV, direct, at Γ. r²SCAN's own gap is 2.26 eV, and direct."]}, "run_times": {"this_calculation": ["B3LYP single point with band energies (59 atoms, 16 k-points, bands at 2 k-points): 3.1 min on 32 vCPUs (Intel Xeon)."]}}